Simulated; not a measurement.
{"formula": "V4Mo3Rh", "space_group": "Pmmm", "property": "orbital make-up of the electronic states", "method": {"name": "r²SCAN, with Löwdin's projections of the states", "program": "our DFT code", "known_error": "In our tests on 61 crystals, our DFT code and VASP agreed within 0.05 eV on a centre and 1 point on a share nine times in ten, but another choice of orbitals often changes a share by 10 to 60% of itself, and typically moves a centre by 0.1 eV, or by 0.3 for an early metal's d and 0.7 for a metal's p."}, "notes": ["Our DFT code projects the states on free atoms' orbitals, made orthogonal by Löwdin's method, and our own script averages over energy, so counts and shares are approximate.", "A shell's centre is the mean energy of the middle 80% of its filled states, over all its element's atoms, and its marks are the means around their 10% and 90% points. Its count includes its share of the bonds, so a formally empty shell has one too.", "Energies are from the Fermi level, and states are counted down to −12 eV, or −17 for V 3d and Mo 4d. A shell may have gaps between its marks, so its centre is a mean and needn't be a level. Weight in a distant band can pull a mark far out, and the centre too.", "Densities of states are of both spins, and are converged to about 5%, except beside narrow peaks and in dips. Those at the Fermi level are averaged over about 0.1 eV, so beside a steep edge they take in its tail.", "The rest of the states lies in shells that aren't named, such as most elements' outer s, or in no orbital, as between the atoms. Most metals' empty p shells aren't projected on, so their neighbours' counts and shares take in part of that weight."], "structure": {"cell": {"a": 3.037, "b": 4.321, "c": 8.586}, "sites": [["V", "1a", 0, 0, 0], ["V", "1c", 0, 0, 0.5], ["V", "2r", 0, 0.5, 0.2476], ["Mo", "1f", 0.5, 0.5, 0], ["Mo", "2s", 0.5, 0, 0.2557], ["Rh", "1h", 0.5, 0.5, 0.5]], "relaxed_in": "r²SCAN", "starting_structure": "a calculated one from the Alexandria database"}, "values": {"filled_shells": {"V 3d": {"electrons_per_atom": 3.8, "centre_eV": -2.03, "lower_mark_eV": -4.1, "upper_mark_eV": -0.6}, "Mo 4d": {"electrons_per_atom": 5.4, "centre_eV": -2.39, "lower_mark_eV": -4.2, "upper_mark_eV": -0.8}, "Rh 4d": {"electrons_per_atom": 8.2, "centre_eV": -3.7, "lower_mark_eV": -4.9, "upper_mark_eV": -1.7}}, "states_at_the_fermi_level_per_eV_per_atom": 0.64, "mean_states_per_eV_per_atom_in_ranges_from_the_fermi_level": {"−1.5 to 0 eV": 1.07, "−0.3 to 0 eV": 0.6, "0 to 0.3 eV": 0.65, "0 to 1.5 eV": 0.98}, "shares_at_the_fermi_level_percent": {"V 3d": 47, "Mo 4d": 29, "Rh 4d": 10, "the rest": 14}, "states_at_the_fermi_level_per_eV_per_atom_of_its_element": {"V 3d": 0.59, "Mo 4d": 0.5, "Rh 4d": 0.51}}, "ground_state": {"method": "r²SCAN", "program": "our DFT code", "energy_above_hull_meV_per_atom": 14, "magnetic_order": "none"}, "notes_on_the_results": {"notes": ["Within 1.5 eV of the Fermi level the density of states, per eV and atom and averaged over about 0.1 eV, is highest (1.58) at −0.95 eV. Within 1.5 eV of the Fermi level it is lowest (0.57) at −0.25 eV."]}, "run_times": {"this_property": ["Our DFT code, r²SCAN single point with density of states (8 atoms, 384 k-points, 2,640-point k-mesh for the density of states): 25 s on 16 vCPUs (AMD EPYC)."]}}